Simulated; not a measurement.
{"formula": "La2(HPO3)3·2H2O", "space_group": "P-1", "property": "spin–orbit splittings at the band edges", "method": {"name": "r²SCAN with spin–orbit coupling", "program": "dft", "known_error": "In our tests on 11 semiconductors with no atom heavier than tellurium, r²SCAN's split-off energies were typically 5% under the measured ones (in Carrier and Wei, arXiv:cond-mat/0403409), while its gaps are usually too narrow, and its spin splittings have had only one test against measurement (Sakano et al., arXiv:1205.3005)."}, "notes": ["The bands, and so the gap, were made self-consistent with spin–orbit coupling, with no atom moved.", "The crystal has an inversion, which with time reversal keeps every level twofold, so no band's spins are split.", "Coordinates of k are in the reciprocal axes of the conventional cell.", "The remaining notes are on the crystal's structure and ground state.", "The gap in r²SCAN is typically 20 to 30% too narrow, by our tests."], "values": {"r²SCAN_gap_without_the_coupling_eV": 5.53, "r²SCAN_gap_with_the_coupling_eV": 5.49, "valence_top_at": "near k = (0.08, 0.04, 0.54)", "conduction_bottom_at": "Γ", "valence_spin_splitting_meV": 0, "valence_spin_splitting_coefficient_α_eV_Å": 0, "conduction_spin_splitting_meV": 0, "conduction_spin_splitting_coefficient_α_eV_Å": 0}, "structure": {"cell": {"a": 8.2, "b": 8.379, "c": 9.477, "alpha": 62.4, "beta": 68.06, "gamma": 75.33}, "sites": [["La", "2i", 0.0978, 0.0704, 0.1384], ["La", "2i", 0.3098, 0.7227, 0.5094], ["H", "2i", -0.026, 0.4762, 0.8701], ["H", "2i", 0.0671, 0.3905, 0.6113], ["H", "2i", 0.2608, 0.3277, 0.6034], ["H", "2i", 0.1714, 0.6117, 0.964], ["H", "2i", 0.2423, 0.3417, 0.3397], ["H", "2i", 0.4246, 0.5806, 0.1072], ["H", "2i", 0.4587, 0.8757, 0.8391], ["P", "2i", 0.1238, 0.2159, 0.3949], ["P", "2i", 0.3302, 0.9727, 0.7583], ["P", "2i", 0.5069, 0.3259, 0.8399], ["O", "2i", -0.0089, 0.8112, 0.4279], ["O", "2i", -0.0042, 0.7051, 0.7204], ["O", "2i", 0.0646, 0.6402, 0.0406], ["O", "2i", 0.1737, 0.4348, 0.5946], ["O", "2i", 0.1669, 0.0238, 0.884], ["O", "2i", 0.2273, 0.0472, 0.372], ["O", "2i", 0.2722, 0.8461, 0.7142], ["O", "2i", 0.3355, 0.2609, 0.9726], ["O", "2i", 0.3493, 0.8226, 0.1909], ["O", "2i", 0.4087, 0.1412, 0.6109], ["O", "2i", 0.4817, 0.4597, 0.6694]], "relaxed_in": "r²SCAN", "starting_structure": "a calculated one from the Materials Project"}, "ground_state": {"method": "r²SCAN", "program": "dft", "energy_above_hull_meV_per_atom": 31, "magnetic_order": "none"}, "notes_on_the_results": {"notes": ["Without the coupling, neither edge is a threefold level that lies clear of the other bands, so no split-off energy is given."]}, "run_times": {"this_property": ["r²SCAN+SOC single point with band energies (46 atoms, 3×3×3 k-mesh, with a search for the band edges over many further k-points): 42 s on 16 vCPUs (AMD EPYC)."]}}